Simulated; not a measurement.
{"formula": "LaTiO3", "space_group": "Pm-3m", "property": "electron–phonon coupling and superconductivity", "method": {"name": "An attempt at harmonic phonons and their coupling to the electrons by linear response in r²SCAN, without spin–orbit coupling", "program": "dft", "known_error": "In our tests, several metals that have been made had an imaginary phonon in PBEsol, and of the 48 that didn't, three had one in r²SCAN."}, "notes": ["The remaining notes are on the crystal's structure and ground state.", "A real form can lie above another if it is made at high pressure or temperature. DFT can also misrank two forms, as r²SCAN puts rutile above anatase, and hcp Co above bcc."], "structure": {"cell": {"a": 3.933}, "sites": [["La", "1a", 0, 0, 0], ["Ti", "1b", 0.5, 0.5, 0.5], ["O", "3c", 0, 0.5, 0.5]], "relaxed_in": "r²SCAN", "starting_structure": "a calculated one from the Materials Project"}, "values": {"electron_phonon_coupling_lambda": null, "superconducting_temperature_K": null}, "ground_state": {"method": "r²SCAN", "program": "dft", "energy_above_hull_meV_per_atom": 42, "magnetic_order": "none"}, "notes_on_the_results": {"notes": ["No value is given. In r²SCAN it has an imaginary harmonic phonon, of 7.3i meV at q = (0.33, 0.33, 0.33) in the reciprocal axes of the cell that is given. The crystal may distort, or be held by its atoms' own motion, or the functional may be wrong. In that phonon, O has 100% of the atoms' mean square displacement. Of the mean square motion between O and its nearest neighbours (Ti), nearly all is across the bonds. The run stops at the first phonon past about 2.5i meV, so any that it hadn't reached may be more strongly imaginary.", "The remaining notes are on the crystal's structure and ground state.", "The crystal lies 42 meV per atom above another structure of this formula, a measured one (COD 1532652) in space group Pnma."]}, "run_times": {"this_property": ["r²SCAN single point, 2 runs (5 atoms): 5 s (128 k-points) and 10 s (1,458 k-points) on 4 vCPUs (AMD EPYC).", "r²SCAN relaxation (5 atoms, 686 k-points, 2 steps): 5 s on 4 vCPUs (AMD EPYC).", "r²SCAN DFPT electron–phonon coupling with its ground state, Boltzmann resistivity and Eliashberg equations, stopped early after an imaginary phonon (5 atoms, 9×9×9 k-mesh, 3×3×3 q-mesh): 15 min on 16 vCPUs (AMD EPYC).", "Together these used 4.1 vCPU-hours."]}}